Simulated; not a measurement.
{"formula": "SrCu2O2", "space_group": "I4_1/amd", "property": "Seebeck coefficient against doping and temperature", "of": {"carriers": "electrons"}, "method": {"name": "Boltzmann equation at a constant relaxation time, on HSE06's bands with spin–orbit coupling", "program": "The DFT code and BoltzTraP2 26.3.1", "known_error": "In our only tests with gaps over 1 eV in r²SCAN, on three oxides and TiCoSb, whose gaps reach 2.2 eV, it fell short of all 14 measured coefficients, typically by a third. Our tests had bands that were fitted to HSE06's levels at fewer k-points."}, "notes": ["Each mass is that of one parabolic band with as many electrons and the same conductivity or Seebeck coefficient.", "The values without an axis are for grains of all orientations side by side.", "While one sign of carrier conducts, the coefficient depends on how the relaxation time changes with energy, and not on its length. The second set of values has scattering in proportion to the density of states, which in doped crystals missed measurements by more, nearly always falling short, and sometimes had the wrong sign.", "Doping only moves the Fermi level in the static crystal's bands, which is crude at 10²¹ per cm³. Phonon drag and polarons are left out, and whether the crystal can be so doped or so heated isn't calculated.", "The remaining notes are on the crystal's structure and ground state.", "r²SCAN binds monovalent Cu in oxides too weakly against divalent Cu and the metal, by about 0.1 eV for each Cu atom in our test against measurement. So it makes Cu₂O unstable against CuO and Cu, though the real one is stable.", "r²SCAN puts Cu's and Ag's filled d levels too high, so such a compound's gap is typically 0.8 to 1.5 eV too narrow, and can close."], "structure": {"origin_choice": 2, "cell": {"a": 5.458, "c": 9.796}, "sites": [["Sr", "4a", 0, 0.75, 0.125], ["Cu", "8d", 0, 0, 0.5], ["O", "8e", 0, 0.25, 0.1251]], "relaxed_in": "r²SCAN", "starting_structure": "a calculated one from the Materials Project"}, "values": {"net_doping_per_cm3": [1e+18, 1e+19, 1e+20, 1e+21], "seebeck_coefficient_microvolt_per_K": {"300 K": [-367, -184, -80, -49], "600 K": [-495, -304, -159, -87], "900 K": [-595, -400, -231, -119]}, "seebeck_coefficient_with_scattering_by_density_of_states_microvolt_per_K": {"300 K": [-310, -127, -21, -25], "600 K": [-401, -208, -53, -29], "900 K": [-470, -274, -101, -38]}, "seebeck_coefficient_by_axis_microvolt_per_K": {"a": {"300 K": [-367, -184, -80, -49], "600 K": [-494, -303, -155, -88], "900 K": [-592, -397, -228, -122]}, "c": {"300 K": [-366, -182, -78, -47], "600 K": [-497, -307, -169, -84], "900 K": [-603, -408, -241, -111]}}, "conductivity_over_relaxation_time_1e18_per_ohm_m_s": {"300 K": [0.075, 0.73, 6.3, 40], "600 K": [0.066, 0.65, 5.7, 40], "900 K": [0.056, 0.55, 5.1, 39]}, "conductivity_over_relaxation_time_by_axis_1e18_per_ohm_m_s": {"a": {"300 K": [0.085, 0.82, 7.3, 42], "600 K": [0.075, 0.73, 6.5, 43], "900 K": [0.063, 0.62, 5.7, 43]}, "c": {"300 K": [0.055, 0.54, 4.3, 36], "600 K": [0.048, 0.47, 4.2, 35], "900 K": [0.042, 0.42, 3.9, 33]}}, "fermi_level_above_the_conduction_band_bottom_eV": {"300 K": [-0.04, 0.03, 0.17, 0.4], "600 K": [-0.15, -0.03, 0.14, 0.39], "900 K": [-0.3, -0.12, 0.08, 0.37]}, "conductivity_mass_in_electron_masses": {"300 K": [0.38, 0.39, 0.45, 0.7], "600 K": [0.43, 0.44, 0.49, 0.7], "900 K": [0.5, 0.51, 0.55, 0.72]}, "seebeck_mass_in_electron_masses": {"300 K": [0.37, 0.39, 0.6, 1.6], "600 K": [0.5, 0.53, 0.71, 1.5], "900 K": [0.73, 0.75, 0.9, 1.5]}, "highest_power_factor_over_relaxation_time_1e10_W_per_m_K2_s": {"300 K": 9.5, "600 K": 30, "900 K": 56}, "doping_at_that_power_factor_per_cm3": {"300 K": 1e+21, "600 K": 1e+21, "900 K": 1e+21}, "seebeck_coefficient_at_that_power_factor_microvolt_per_K": {"300 K": -49, "600 K": -87, "900 K": -119}, "with_a_coefficient_of_at_least_100_microvolt_per_K": {"highest_power_factor_over_relaxation_time_1e10_W_per_m_K2_s": {"300 K": 3.3, "600 K": 28}, "doping_at_that_power_factor_per_cm3": {"300 K": 5e+19, "600 K": 7e+20}, "seebeck_coefficient_at_that_power_factor_microvolt_per_K": {"300 K": -101, "600 K": -100}}, "gap_of_these_bands_eV": 3.14}, "ground_state": {"method": "r²SCAN", "program": "dft", "energy_above_hull_meV_per_atom": 29, "magnetic_order": "none"}, "notes_on_the_results": {"notes": ["HSE06's levels were calculated at every k-point. A rough fit to them, from r²SCAN's bands, served only to choose the first of those k-points.", "The bands have a gap of 3.14 eV, against a gap of 2.08 eV in r²SCAN with spin–orbit coupling.", "Within 0.3 eV of their bottom, the conduction bands have minima at Γ (one valley), at Γ (one valley, 0.13 eV higher) and at Γ (one valley, 0.27 eV higher).", "The sums count the calculated bands' states within 1.2 eV of the band edges, with BoltzTraP2's limit on the Fermi function's argument (fd._FD_XMAX) set to 60. For the second set, our script finds the mean squared velocity at each energy in bins of 0.005 meV, on up to eight randomly shifted k-meshes.", "BoltzTraP2 interpolated the bands from 74 k-points that symmetry leaves distinct, and misses further points near the edges by about 2 meV. As a check, the sums were repeated with those further points in the interpolation, with other random shifts. That changes the given tables of Seebeck coefficients and conductivities by 3% or less, with a coefficient's size taken as at least 86 μV/K and at most 500.", "The highest power factor is sought among the dopings of 10¹⁷ to 10²¹ per cm³ that give the coefficient the carriers' own sign, and leave the Fermi level within 0.5 eV of the gap. At 300, 600 and 900 K it is still rising at one of those limits. At 300 and 600 K its coefficient is under 100 μV/K in size, so the carriers' own conduction of heat would leave a poor thermoelectric."]}, "run_times": {"this_property": ["r²SCAN+SOC single point with band energies, 3 runs (10 atoms, 75 k-points): from 22 s (bands at 25 k-points) to 26 s (bands at 30 k-points) on 16 vCPUs (AMD EPYC), summing to 72 s.", "r²SCAN+SOC single point with band energies, 2 runs (10 atoms, 75 k-points): 30 s (bands at 4 k-points) and 35 s (bands at 6 k-points) on 4 vCPUs (AMD EPYC).", "Gaussian-process model of a hybrid's correction to the bands, 5 runs: 1 to 2 s each on 4 vCPUs (AMD EPYC), summing to 6 s.", "HSE06+SOC single point with band energies, 4 runs (10 atoms, 3×3×3 k-mesh, light settings): from 4.2 min (bands at 12 k-points) to 6.1 min (bands at 18 k-points) on 16 vCPUs (AMD EPYC), summing to 19 min.", "HSE06+SOC single point with band energies, 2 runs (10 atoms, 3×3×3 k-mesh, light settings): 66 s (bands at 10 k-points) and 5.2 min (bands at 88 k-points) on 16 vCPUs (Intel Xeon).", "BoltzTraP2, band interpolation and Boltzmann transport, 2 runs (10 atoms, 9 bands): 19 s (98 irreducible k-points) and 20 s (74 irreducible k-points) on 4 vCPUs (Intel Xeon).", "BoltzTraP2, band interpolation and search for valleys (10 atoms, 9 bands, 74 irreducible k-points): 4 s on 4 vCPUs (Intel Xeon).", "Together these used 7.3 vCPU-hours."]}}